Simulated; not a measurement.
{"formula": "CsCdSnCl5", "space_group": "C2/c", "property": "Bader charges", "method": {"name": "r²SCAN+rVV10, with Bader's analysis of the density", "program": "our DFT code", "known_error": "In our tests on over 100 crystals, our DFT code's and VASP's mean charges of an element differed by 0.01 e in the median, and by about 0.3 e at most, in perchlorates, where our DFT code's match a calculation with all the electrons."}, "notes": ["A Bader charge is not an oxidation state: in a salt it's usually smaller, and in an alloy it also counts how the atoms share the space.", "Our own script averages the atoms' charges, and gives any maximum of the density on a bond between two like atoms of a non-metal or metalloid to those atoms.", "The values leave out spin–orbit coupling.", "The remaining notes are on the crystal's structure and ground state.", "The gap of a halide in r²SCAN+rVV10 is typically 25 to 35% too narrow, by our tests."], "structure": {"cell": {"a": 9.167, "b": 12.704, "c": 9.959, "beta": 112.14}, "sites": [["Cs", "4e", 0, 0.3509, 0.25], ["Cd", "4e", 0, 0.6861, 0.25], ["Sn", "4a", 0, 0, 0], ["Cl", "4e", 0, 0.0857, 0.25], ["Cl", "8f", 0.112, 0.2077, 0.6044], ["Cl", "8f", 0.1842, 0.4255, 0.9482]], "relaxed_in": "r²SCAN+rVV10", "starting_structure": "a calculated one from the Alexandria database"}, "values": {"mean_charges_e": {"Cs": 0.88, "Cd": 1.17, "Sn": 1.37, "Cl": -0.68}, "mean_basin_volumes_Å3": {"Cs": 38.8, "Cd": 20.4, "Sn": 22.6, "Cl": 35.7}}, "ground_state": {"method": "r²SCAN+rVV10", "program": "our DFT code", "energy_above_hull_meV_per_atom": 93, "magnetic_order": "none"}, "notes_on_the_results": {"notes": ["The basins leave out 3% of the cell, where the density is under 0.001 electrons per bohr³."]}, "run_times": {"this_property": ["Our DFT code, r²SCAN+rVV10 single point with Bader charges (16 atoms, 84 k-points): 22 s on 16 vCPUs (Intel Xeon)."]}}